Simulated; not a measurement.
{"formula": "Ba2AgBi", "space_group": "Fm-3m", "property": "effective masses", "method": {"name": "r²SCAN+rVV10 without spin–orbit coupling or phonons, as the bare bands' conductivity masses, averaged over each edge's carriers at 300 K", "program": "The DFT code and BoltzTraP2 26.3.1", "known_error": "In our tests against HSE06 with spin–orbit coupling, r²SCAN's mean masses were 8% off for the electrons of 12 semiconductors and 13% off for the holes of nine, which were mostly too light."}, "notes": ["The distance to the next band is the least at one k-point, among the states within 0.1 eV of the edge.", "Spin–orbit coupling on its heavy atoms can change the masses markedly.", "Coordinates of k are in the reciprocal axes of the conventional cell."], "caution": "The crystal's structure or ground state is in some doubt; see the notes after the results.", "values": {"electron_mass_mₑ": 0.16, "electron_density_of_states_mass_mₑ": 0.88, "effective_density_of_conduction_states_at_300_K_per_cm3": 2.1e+19, "conduction_bottom_at": "near k = (0.43, 0, 0)", "distance_to_the_next_conduction_band_eV": 0.58, "hole_mass_mₑ": 0.21, "hole_density_of_states_mass_mₑ": 1.0, "effective_density_of_valence_states_at_300_K_per_cm3": 2.6e+19, "valence_top_at": "near k = (0.38, 0.38, 0.38)", "distance_to_the_next_valence_band_eV": 1.31}, "structure": {"cell": {"a": 8.346}, "sites": [["Ba", "8c", 0.25, 0.25, 0.25], ["Ag", "4a", 0, 0, 0], ["Bi", "4b", 0.5, 0.5, 0.5]], "relaxed_in": "r²SCAN+rVV10", "starting_structure": "a calculated one from the Alexandria database"}, "ground_state": {"method": "r²SCAN+rVV10", "program": "dft", "energy_above_hull_meV_per_atom": 48, "magnetic_order": "none"}, "notes_on_the_results": {"notes": ["The remaining notes are on the crystal's structure and ground state.", "In r²SCAN+rVV10, a gap as narrow as this crystal's is often half the real one, or less."]}, "run_times": {"this_property": ["r²SCAN+rVV10 single point with band energies, 5 runs (4 atoms, 6×6×6 k-mesh): from 6 s (bands at 2 k-points) to 11 s (bands at 252 k-points) on 4 vCPUs (AMD EPYC), summing to 42 s.", "r²SCAN+rVV10 single point with band energies, 2 runs (4 atoms, 6×6×6 k-mesh, bands at 320 k-points): 7 to 8 s each on 16 vCPUs (AMD EPYC).", "BoltzTraP2, band interpolation and Boltzmann transport (4 atoms, 3 bands, 488 irreducible k-points): 12 s on 4 vCPUs (Intel Xeon).", "Together these used 7.6 vCPU-minutes."]}}